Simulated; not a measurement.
{"formula": "BaIr2Zn", "space_group": "R3m", "property": "Mössbauer parameters", "of": {"nucleus": "193Ir"}, "method": {"name": "r²SCAN", "program": "dft", "known_error": "These runs use the DFT code's usual PAW data, as the ground state did."}, "notes": ["The hyperfine field rests on the calculated magnetic order, leaves out its orbital and dipolar parts, which can be as large, and isn't given as a value. It has hardly been tested at this nucleus, and may be several times off.", "Spin–orbit coupling is left out, which can move the gradients at and beside Ir. In our tests it moved some heavy elements' by next to nothing, and Bi's in Bi₂Se₃ by over half.", "The gradients are those of the magnetic state, whose order, uneven filling of the orbitals or slight distortion can give a site a gradient or an asymmetry that the structure's symmetry forbids.", "The remaining notes are on the crystal's structure and ground state.", "The magnetic orders were compared without spin–orbit coupling, which is strong on Ir, and can change which is lowest."], "caution": "The crystal's structure or ground state is in some doubt; see the notes after the results.", "values": {"sites": {"Ir1": {"isomer_shift_mm_per_s": 1.48, "quadrupole_splitting_mm_per_s": 2.73, "Vzz_1e21_V_per_m2": 17.7, "asymmetry": 0, "Vzz_axis": "along c", "contact_hyperfine_field_T": null}, "Ir2": {"isomer_shift_mm_per_s": 1.04, "quadrupole_splitting_mm_per_s": 2.33, "Vzz_1e21_V_per_m2": 15.1, "asymmetry": 0, "Vzz_axis": "along c", "contact_hyperfine_field_T": null}}, "mean_isomer_shift_mm_per_s": 1.26}, "structure": {"cell": {"a": 4.405, "c": 16.839}, "sites": [["Ba", "3a", 0, 0, 0], ["Ir", "3a", 0, 0, 0.1861], ["Ir", "3a", 0, 0, 0.5129], ["Zn", "3a", 0, 0, 0.8165]], "relaxed_in": "r²SCAN", "starting_structure": "a calculated one from the Alexandria database"}, "ground_state": {"method": "r²SCAN", "program": "dft", "energy_above_hull_meV_per_atom": 28, "magnetic_order": "ferromagnetic", "kind_of_order_is_decided_in_this_method": false}, "notes_on_the_results": {"notes": ["The parameters are for atoms at rest. Velocities are for the γ ray of 73 keV. The splitting has the sign of eQVzz, for the ground level's tabulated quadrupole moment Q of +751 mb (Stone, IAEA, INDC(NDS)-0833, 2021). A site's number counts its element's sites in the structure's order.", "At Ir1 the calculation gives a contact hyperfine field of −7.6 T, counted as positive along the crystal's net spin moment.", "At Ir2 the calculation gives a contact hyperfine field of −9.2 T, counted as positive along the crystal's net spin moment.", "By Löwdin's projections in the DFT code, Ir1's d orbitals hold 8.09 electrons, and dxy + dx²−y² − (dxz + dyz)/2 − dz² is −0.35, with z along the axis of Vzz; Ir2's d orbitals hold 8.11 electrons, and dxy + dx²−y² − (dxz + dyz)/2 − dz² is −0.36, with z along the axis of Vzz. These counts move charge from anions to cations, so they compare only between sites with like neighbours, and to about 0.03 electron. A positive imbalance makes Vzz more positive, but uneven p orbitals, which aren't counted, often outweigh it.", "The isomer shift is against Ir metal, from the density at the nucleus by a straight line that is fitted to the measured shifts of 7 sites. So few sites make the known error itself unsure, and five of them are complex ions, which we calculated in salts of our own choice.", "The remaining notes are on the crystal's structure and ground state.", "The magnetic order is undecided, since the lowest states are too close to rank with confidence. DFT often gives a metal weak moments that the real one lacks, so this one's may not be real."]}, "run_times": {"this_property": ["r²SCAN single point with electric field gradients (4 atoms, 12,800 k-points, spin-polarised): 77 s on 16 vCPUs (Intel Xeon).", "r²SCAN single point with electric field gradients on a coarser k-mesh as a check (4 atoms, 5,324 k-points, spin-polarised): 5.2 min on 4 vCPUs (Intel Xeon).", "r²SCAN single point (4 atoms, 2,704 k-points, spin-polarised): 48 s on 16 vCPUs (AMD EPYC).", "Together these used 54 vCPU-minutes."]}}